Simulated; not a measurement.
{"material": "amorphous SiO₂/largely crystalline HfO₂ with an oxide layer of 50% Be and 50% Zr", "family": "dipole layers between amorphous silica and largely crystalline hafnia", "design": {"dopant": "Zr", "codopant": "Be", "share": 50}, "added_cations_1e14_per_cm2": {"Be": 3.63, "Zr": 3.63}, "method": "Learned potentials made this structure. NEP89 quenched the two films, and PET-MAD relaxed them, and then, with every mass set to 25 u, melted the middle of the stack at 5000 K, held it at 3200 K for 4.5 ps, cooled it to 1400 K in 9 ps and then to 100 K, and relaxed it. r²SCAN at 500 eV (PAW, Γ point, dipole correction) then relaxed it for up to 12 steps, towards 0.12 eV/Å. Atoms tagged 0 stayed where the potentials put them, and those tagged 2 moved as one body. The undoped stacks' and crystalline oxides' values were calculated beforehand in the DFT code, with the same PAW files. A threshold shift is the vacuum step of a blank, which is the same stack with a layer of HfO₂, less this stack's.", "check_against_measurements": "This method missed its check: for six elements, differences between mean shifts were 0.32 V off, where 0.25 was allowed and predicting no change gives 0.44. That supports a large change's direction, and not its size. The other quantities are unchecked. No measured shift was compared for Be. No measured shift was compared for Zr.", "limits": "There is no silicon channel, gate metal or fixed charge, and the layer was put at the interface by hand. The potentials have no explicit long-range electrostatics. PET-MAD's energies favour large dipoles more than r²SCAN's do, so it probably exaggerates differences between layers. The slab's free faces can set its gap. The melt's height is fixed by an assumed volume for each oxide, which the added thickness mostly repeats.", "note": "This is one small glass. Its step scatters from glass to glass by 0.6 to 1.2 V, depending on the layer, so only the mean of many is a prediction. A state's shares are as the DFT code divides it among the atoms, and another division would give other shares.", "zero_of_the_shifts": "The blank only adds HfO₂ to HfO₂, which should shift nothing, yet its vacuum step lies 0.26 ± 0.05 V from that of the stack with no layer, for an unknown cause. So the zero of these shifts is unsure by about that much, and those from the blank were mostly more negative than the measured ones.", "threshold_shift_of_all_cells_V": {"mean": 0.034, "standard_error": 0.067, "cells": 128, "mean_from_the_stack_with_no_layer": 0.299}, "r2SCAN": {"vacuum_step_hafnia_less_silica_eV": -1.004, "slab_gap_eV": 3.914, "highest_filled_state_shares": {"Si": 0.0, "O": 0.95, "Hf": 0.05, "Be": 0.0, "Zr": 0.0}, "lowest_empty_state_shares": {"Si": 0.0, "O": 0.49, "Hf": 0.51, "Be": 0.0, "Zr": 0.0}, "threshold_shift_V": -0.156, "largest_force_left_eV_per_angstrom": 0.064, "dopants": {"Be": {"effective_coordination_number": 3.28, "oxygen_bond_angstrom": 1.569, "share_of_its_oxygens_on_Si": 0.33, "share_of_its_oxygens_on_Hf": 0.58}, "Zr": {"effective_coordination_number": 4.65, "oxygen_bond_angstrom": 2.042, "share_of_its_oxygens_on_Si": 0.12, "share_of_its_oxygens_on_Hf": 0.71}}, "Si_O_Si_bridges": 44, "oxygens_on_one_Si": 8, "O_O_bonds": 0}, "structure_from_the_learned_potentials": {"cell_angstrom": [10.5, 10.5, 29.0], "elements": "Si Si O O Si O Si O Si Si O O O O O O Si O O Si O O Si O O O O O Si O O O O Si O O Si Si O O Si O Si Si O O Si Si O O O O O O Si O O O O O O O Si O O Si O Si Si O O Si O O O O O O Hf O Hf O O O Hf O O O O O O O Hf O O Hf O O O Hf O Hf Hf Hf Hf O Hf O Hf Hf O Hf O O O O O Hf O O Hf Hf O O Hf Hf O O O O O O O O O Hf Hf O O O Hf O Hf Hf Be Zr O Be O Zr O O Be O O O O Be O O Zr O O Zr", "tags": "01010000111000011101111001001111111001100001110001010110001110011110111022211112211121111122122211112122122121122121211221212111121112221121111211111111111111111111", "positions_angstrom": [[4.026, 0.804, 6.351], [9.296, 3.825, 10.778], [7.85, 9.579, 5.505], [8.065, 6.366, 10.042], [6.425, 9.243, 6.263], [7.815, 1.216, 8.719], [9.622, 6.257, 6.18], [5.628, 2.714, 8.998], [4.842, 7.998, 11.32], [2.777, 2.516, 11.092], [2.083, 5.907, 12.267], [0.784, 2.546, 5.66], [5.471, 4.987, 5.712], [0.204, 5.222, 5.48], [9.85, 6.064, 7.799], [5.93, 7.696, 10.146], [7.041, 2.289, 9.628], [1.946, 9.766, 9.569], [6.724, 6.075, 7.772], [6.577, 6.374, 9.393], [10.43, 4.107, 9.697], [3.578, 3.765, 10.441], [8.009, 1.575, 12.159], [9.876, 7.841, 5.833], [8.093, 5.905, 5.671], [4.767, 9.576, 11.712], [2.8, 4.302, 5.6], [1.184, 4.244, 7.673], [8.471, 6.406, 11.632], [6.847, 1.557, 11.043], [1.56, 6.112, 9.51], [2.111, 1.79, 9.788], [9.514, 5.134, 11.752], [4.7, 4.027, 9.297], [5.598, 5.199, 9.919], [3.598, 0.368, 7.885], [8.024, 10.09, 8.629], [2.047, 6.774, 10.902], [7.323, 5.951, 12.608], [4.524, 2.376, 6.195], [1.084, 0.961, 5.964], [5.212, 10.276, 5.879], [9.383, 9.387, 6.075], [8.929, 9.45, 11.473], [5.656, 9.437, 16.627], [3.803, 1.542, 11.868], [1.238, 4.073, 6.061], [2.177, 0.593, 8.673], [4.113, 4.438, 7.852], [9.3, 3.172, 15.076], [6.049, 7.687, 5.864], [3.482, 7.441, 10.669], [2.629, 0.649, 5.483], [8.118, 9.454, 10.082], [7.701, 2.588, 14.884], [6.734, 9.429, 7.865], [9.28, 9.691, 7.68], [1.032, 0.646, 7.551], [7.929, 3.621, 9.911], [1.718, 3.096, 12.266], [0.991, 7.943, 11.176], [10.432, 10.447, 5.382], [4.257, 4.004, 6.295], [8.27, 0.014, 12.517], [9.381, 2.431, 11.67], [1.305, 9.508, 11.028], [10.347, 10.157, 11.16], [0.467, 5.274, 8.693], [3.75, 0.056, 12.548], [8.926, 7.93, 12.023], [3.482, 8.026, 14.936], [6.55, 6.152, 6.178], [5.395, 9.698, 22.806], [7.861, 8.278, 21.464], [2.845, 9.821, 22.919], [8.468, 9.026, 15.445], [1.704, 9.641, 16.39], [0.123, 1.013, 20.965], [8.3, 4.39, 18.942], [10.368, 9.849, 22.962], [9.697, 1.275, 22.609], [2.539, 4.593, 18.165], [10.46, 8.056, 20.834], [1.453, 6.66, 19.165], [9.464, 4.612, 22.476], [0.189, 0.683, 14.077], [8.938, 2.574, 19.318], [6.156, 6.772, 14.936], [0.735, 8.194, 14.275], [0.181, 4.672, 20.911], [2.956, 6.479, 22.847], [7.885, 4.427, 21.292], [5.287, 1.48, 18.819], [0.46, 2.938, 22.756], [8.33, 6.304, 22.937], [6.616, 9.883, 21.236], [1.261, 6.205, 16.471], [0.914, 4.693, 14.164], [5.22, 5.103, 20.806], [1.538, 8.344, 18.04], [5.425, 1.222, 21.0], [5.384, 8.204, 18.413], [4.1, 8.161, 22.358], [1.79, 2.934, 21.23], [3.762, 9.812, 15.977], [2.613, 8.188, 20.943], [1.501, 9.884, 21.313], [5.762, 10.018, 19.332], [4.152, 0.975, 22.61], [10.06, 1.045, 18.913], [8.562, 10.048, 19.374], [9.522, 7.954, 22.514], [0.27, 6.364, 22.818], [5.429, 7.897, 20.562], [2.69, 4.726, 21.003], [6.357, 3.738, 18.934], [5.678, 1.665, 23.618], [2.56, 2.634, 17.607], [7.602, 1.08, 15.358], [8.547, 2.884, 23.318], [6.826, 6.253, 21.42], [4.463, 4.602, 18.982], [7.936, 0.794, 21.888], [9.675, 0.39, 17.037], [4.219, 4.862, 22.512], [7.609, 10.376, 16.931], [5.068, 7.271, 12.779], [3.811, 0.944, 17.427], [8.12, 5.306, 17.014], [3.376, 2.939, 22.681], [1.078, 9.829, 19.255], [10.051, 8.046, 17.563], [3.816, 2.762, 19.468], [5.448, 6.691, 22.794], [2.63, 1.07, 21.089], [1.583, 6.388, 21.249], [8.996, 8.126, 19.208], [1.228, 2.245, 19.021], [5.908, 4.217, 23.298], [6.894, 1.451, 17.792], [0.596, 2.556, 14.192], [8.065, 6.363, 19.699], [10.041, 4.926, 16.078], [6.737, 2.732, 22.378], [4.535, 7.053, 14.369], [7.889, 7.181, 16.003], [7.411, 8.177, 17.841], [1.524, 4.6, 12.727], [5.225, 6.167, 17.752], [1.88, 6.671, 14.631], [3.878, 5.59, 14.708], [2.25, 10.026, 12.218], [1.242, 5.439, 18.178], [1.484, 2.648, 15.895], [7.453, 2.516, 13.298], [3.539, 8.496, 17.81], [3.959, 0.148, 14.144], [6.338, 6.659, 13.365], [10.307, 4.708, 18.044], [9.346, 6.393, 15.018], [5.278, 4.929, 15.982], [6.672, 3.712, 15.349], [4.448, 3.536, 17.056], [10.435, 9.685, 15.322]]}, "structure_after_r2SCAN": {"cell_angstrom": [10.5, 10.5, 29.0], "elements": "Si Si O O Si O Si O Si Si O O O O O O Si O O Si O O Si O O O O O Si O O O O Si O O Si Si O O Si O Si Si O O Si Si O O O O O O Si O O O O O O O Si O O Si O Si Si O O Si O O O O O O Hf O Hf O O O Hf O O O O O O O Hf O O Hf O O O Hf O Hf Hf Hf Hf O Hf O Hf Hf O Hf O O O O O Hf O O Hf Hf O O Hf Hf O O O O O O O O O Hf Hf O O O Hf O Hf Hf Be Zr O Be O Zr O O Be O O O O Be O O Zr O O Zr", "tags": "01010000111000011101111001001111111001100001110001010110001110011110111022211112211121111122122211112122122121122121211221212111121112221121111211111111111111111111", "positions_angstrom": [[4.026, 0.804, 6.351], [9.288, 3.802, 10.756], [7.85, 9.579, 5.505], [8.058, 6.363, 10.029], [6.425, 9.243, 6.263], [7.815, 1.216, 8.719], [9.622, 6.257, 6.18], [5.628, 2.714, 8.998], [4.805, 7.985, 11.279], [2.762, 2.517, 11.066], [2.01, 5.855, 12.257], [0.784, 2.546, 5.66], [5.471, 4.987, 5.712], [0.204, 5.222, 5.48], [9.85, 6.064, 7.799], [5.9, 7.695, 10.112], [7.033, 2.282, 9.623], [1.941, 9.76, 9.562], [6.724, 6.075, 7.772], [6.57, 6.372, 9.387], [10.428, 4.105, 9.691], [3.565, 3.767, 10.425], [8.009, 1.546, 12.114], [9.876, 7.841, 5.833], [8.093, 5.905, 5.671], [4.726, 9.564, 11.662], [2.8, 4.302, 5.6], [1.184, 4.244, 7.673], [8.443, 6.377, 11.624], [6.826, 1.532, 11.022], [1.544, 6.116, 9.508], [2.095, 1.797, 9.766], [9.49, 5.105, 11.744], [4.701, 4.024, 9.296], [5.596, 5.196, 9.919], [3.598, 0.368, 7.885], [8.024, 10.09, 8.629], [2.017, 6.754, 10.91], [7.263, 5.896, 12.539], [4.524, 2.376, 6.195], [1.084, 0.961, 5.964], [5.212, 10.276, 5.879], [9.383, 9.387, 6.075], [8.904, 9.42, 11.46], [5.566, 9.329, 16.507], [3.795, 1.543, 11.834], [1.238, 4.073, 6.061], [2.177, 0.593, 8.673], [4.113, 4.438, 7.852], [9.245, 3.072, 15.069], [6.049, 7.687, 5.864], [3.443, 7.416, 10.648], [2.629, 0.649, 5.483], [8.099, 9.428, 10.069], [7.649, 2.541, 14.811], [6.734, 9.429, 7.865], [9.28, 9.691, 7.68], [1.032, 0.646, 7.551], [7.92, 3.613, 9.9], [1.673, 3.063, 12.215], [0.981, 7.936, 11.192], [10.432, 10.447, 5.382], [4.257, 4.004, 6.295], [8.244, -0.01, 12.491], [9.389, 2.385, 11.608], [1.282, 9.499, 11.013], [10.316, 10.131, 11.125], [0.467, 5.274, 8.693], [3.729, 0.053, 12.504], [8.898, 7.9, 12.016], [3.404, 7.968, 14.874], [6.55, 6.152, 6.178], [5.266, 9.628, 22.695], [7.732, 8.208, 21.352], [2.717, 9.751, 22.808], [8.359, 8.99, 15.334], [1.623, 9.591, 16.321], [0.005, 0.96, 20.86], [8.178, 4.346, 18.831], [10.24, 9.779, 22.851], [9.568, 1.204, 22.498], [2.412, 4.506, 18.036], [10.346, 7.976, 20.732], [1.318, 6.576, 19.038], [9.335, 4.542, 22.366], [0.05, 0.596, 14.031], [8.812, 2.529, 19.228], [6.062, 6.7, 14.847], [0.678, 8.107, 14.221], [0.043, 4.609, 20.798], [2.828, 6.409, 22.736], [7.756, 4.356, 21.182], [5.203, 1.441, 18.719], [0.332, 2.868, 22.645], [8.201, 6.234, 22.826], [6.488, 9.813, 21.125], [1.139, 6.121, 16.362], [0.792, 4.602, 14.12], [5.096, 5.027, 20.701], [1.459, 8.292, 17.963], [5.296, 1.152, 20.89], [5.292, 8.136, 18.322], [3.971, 8.091, 22.247], [1.661, 2.864, 21.119], [3.672, 9.763, 15.902], [2.484, 8.118, 20.832], [1.373, 9.814, 21.202], [5.68, 9.961, 19.21], [4.023, 0.904, 22.499], [9.919, 0.997, 18.816], [8.487, 9.969, 19.322], [9.393, 7.883, 22.403], [0.141, 6.294, 22.707], [5.29, 7.838, 20.453], [2.562, 4.656, 20.892], [6.229, 3.691, 18.813], [5.549, 1.595, 23.507], [2.47, 2.539, 17.507], [7.449, 1.025, 15.224], [8.419, 2.814, 23.207], [6.697, 6.183, 21.309], [4.316, 4.539, 18.891], [7.807, 0.724, 21.777], [9.542, 0.337, 16.942], [4.091, 4.792, 22.401], [7.487, 10.334, 16.79], [4.997, 7.23, 12.722], [3.745, 0.86, 17.351], [7.961, 5.305, 16.909], [3.248, 2.868, 22.57], [0.966, 9.764, 19.16], [9.967, 8.034, 17.43], [3.701, 2.692, 19.364], [5.32, 6.62, 22.683], [2.501, 1.0, 20.978], [1.455, 6.318, 21.138], [8.911, 8.064, 19.092], [1.1, 2.17, 18.889], [5.78, 4.147, 23.187], [6.813, 1.396, 17.692], [0.536, 2.442, 14.112], [7.958, 6.304, 19.599], [9.879, 4.913, 15.935], [6.609, 2.661, 22.268], [4.464, 6.998, 14.316], [7.757, 7.166, 15.904], [7.32, 8.128, 17.756], [1.414, 4.544, 12.694], [5.098, 6.104, 17.685], [1.835, 6.589, 14.553], [3.822, 5.531, 14.65], [2.212, 10.048, 12.2], [1.119, 5.368, 18.016], [1.542, 2.422, 15.725], [7.479, 2.546, 13.216], [3.453, 8.439, 17.727], [3.94, 0.126, 14.096], [6.238, 6.553, 13.287], [10.166, 4.648, 17.893], [9.186, 6.377, 14.881], [5.22, 4.855, 15.931], [6.615, 3.651, 15.281], [4.351, 3.456, 16.962], [10.342, 9.58, 15.272]]}, "run_times": ["melt and quench of 2 cells with the learned potential PET-MAD, 64 runs (164 atoms): 2,131 to 5,766 s each on 4 vCPUs (AMD EPYC, Intel Xeon).", "r²SCAN relaxation, 128 runs (164 atoms): 101 to 643 s each on 16 vCPUs (AMD EPYC, Intel Xeon).", "HSE06 single point, 4 runs (164 atoms): 531 to 794 s each on 16 vCPUs (AMD EPYC, Intel Xeon)."]}